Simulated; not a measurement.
{"formula": "BiAlTe3", "space_group": "P2_1/m", "property": "effective masses", "method": {"name": "r²SCAN+rVV10 without spin–orbit coupling or phonons, as the bare bands' conductivity masses, averaged over each edge's carriers at 300 K", "program": "The DFT code and BoltzTraP2 26.3.1", "known_error": "In our tests on two lead chalcogenides, of whose gaps spin–orbit coupling takes much, masses without it were about four times the measured ones or more."}, "notes": ["A carrier's mass is the harmonic mean over directions.", "The distance to the next band is the least at one k-point, among the states within 0.1 eV of the edge.", "Coordinates of k are in the reciprocal axes of the conventional cell.", "The remaining notes are on the crystal's structure and ground state.", "The ground state's two gaps alone don't show whether spin–orbit coupling has inverted the bands.", "Without spin–orbit coupling, the gap in r²SCAN+rVV10 of a compound of Pb, Bi or Po can be far wider than the real one, as it is in PbTe and Bi₂Te₃.", "With spin–orbit coupling a gap in r²SCAN+rVV10 is usually too narrow, unless the bands are inverted, so it needn't be nearer the real one than the gap without."], "caution": "Some of these results are doubtful; see the notes after them.", "values": {"electron_mass_mₑ": 0.25, "electron_masses_by_direction_mₑ": {"along a": 0.14, "along b": 0.23, "along c": 4.2}, "electron_density_of_states_mass_mₑ": 0.57, "effective_density_of_conduction_states_at_300_K_per_cm3": 1.1e+19, "conduction_bottom_at": "near k = (0.01, 0, −0.21)", "distance_to_the_next_conduction_band_eV": 0.58, "hole_mass_mₑ": 0.67, "hole_masses_by_direction_mₑ": {"along b": 0.25, "at 3° from a": 3.2, "at 3° from the normal to the ab plane": 8.7}, "hole_density_of_states_mass_mₑ": 1.5, "effective_density_of_valence_states_at_300_K_per_cm3": 4.5e+19, "valence_top_at": "zone-boundary point k = (0, 0, 0.5)", "distance_to_the_next_valence_band_eV": 0.38}, "structure": {"cell": {"a": 8.189, "b": 4.144, "c": 10.801, "beta": 91.36}, "sites": [["Bi", "2e", 0.2114, 0.25, 0.0672], ["Al", "2e", 0.4517, 0.25, 0.6162], ["Te", "2e", 0.0098, 0.25, 0.8193], ["Te", "2e", 0.5026, 0.25, 0.8487], ["Te", "2e", 0.7193, 0.25, 0.4773]], "relaxed_in": "r²SCAN+rVV10", "starting_structure": "a calculated one from the Alexandria database"}, "ground_state": {"method": "r²SCAN+rVV10", "program": "dft", "energy_above_hull_meV_per_atom": 99, "magnetic_order": "none"}, "notes_on_the_results": {"notes": ["Spin–orbit coupling, which is left out, takes much of HSE06's gap, so the real masses may be far from these, and even several times lighter.", "Spin–orbit coupling may invert these bands, which would make these masses false.", "With spin–orbit coupling the conduction bottom is at Γ, so the electrons' masses may differ from these."]}, "run_times": {"this_property": ["r²SCAN+rVV10 single point with band energies, 6 runs (10 atoms, 72 k-points): from 11 s (bands at 45 k-points) to 31 s (bands at 320 k-points) on 16 vCPUs (AMD EPYC), summing to 2.2 min.", "r²SCAN+rVV10 single point with band energies (10 atoms, 72 k-points, bands at 1 k-point): 16 s on 4 vCPUs (AMD EPYC).", "BoltzTraP2, band interpolation and Boltzmann transport (10 atoms, 3 bands, 730 irreducible k-points): 22 s on 4 vCPUs (AMD EPYC).", "Together these used 38 vCPU-minutes."]}}